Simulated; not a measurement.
{"layers_of": "Cl", "formula": "Cl", "series": "Only the coverage changes.", "face": "HfN(100)", "about": "Part of a network of reactions for the thermal atomic layer deposition of HfN on itself. The slab was cut from the crystal at rev-vdW-DF2's lattice (a = 4.529 Å), and is 6.9 Å thick, with its lowest 50% of atoms held and Hf and N outermost. In rev-vdW-DF2 it had the lowest surface energy of 6 endings with the film's own formula, of 6 low-index faces that aren't polar, each in its smallest cell. In rev-vdW-DF2's tests of this slab with Cl, CO and an adatom, a finer k-mesh than the energies' moved an energy of adsorption by up to 0.02 eV (1.1%), a wider cell (where the site was the same) by 0.01 eV (0.6%), and more held layers by 0.07 eV (3.0%), where the percentages are of those energies' mean size. Its low work function can bring the program's warning of density in the vacuum, but 7.5 Å more vacuum moved the energies of NH₃, NH₂ and Br by at most 0.001 eV (0.1% of their binding). Vibrations are taken on a rigid slab, so by the reduced mass the stretch of a bond to one of its N, other than H's, can be a quarter or more too low.", "method": "Plane-wave PAW DFT in our DFT code. rev-vdW-DF2 made the structures and vibrations, from starts that learned potentials proposed, and r²SCAN+rVV10, optB88-vdW and RPBE are single points on those structures. optB88-vdW is close kin to rev-vdW-DF2, so their agreement shows little. RPBE has no dispersion, so it binds large fragments too weakly, to the slab and to each other. A star marks what is adsorbed. Energies are electronic, with no zero-point energy unless they say so. PET-MAD ran with D3 dispersion. The slab is Hf40N40, with its lowest 40 atoms held, in a cell of 1.03 nm² by 22.5 Å, with a dipole correction. Its k-mesh is 2×2 shifted for structures and 3×3 for energies, which are extrapolated from a Gaussian smearing of 0.2 eV. Each energy had a search for lower electronic states. rev-vdW-DF2's also tested for a magnet, and the other methods have spin only where it found one. Each layer is the lowest that was found with every copy whole and touching the slab, and with no atom of the slab over about 1.8 Å from its site. It has to repeat with the cell, so an order that doesn't fit is missed. Copies may not come within bonding distance, of about 1.25 single bonds, except by metal, Si or B atoms, or as bare P. Nothing here tests a layer against breaking up, or against a compound of the film.", "known_errors": ["Against 9 binding energies of H, O and small molecules on Ru, Rh and Ir, derived from measurements, the mean absolute error was 0.33 eV (29% of the mean size) in rev-vdW-DF2, 0.49 (43%) in r²SCAN+rVV10, 0.33 (29%) in optB88-vdW and 0.29 (25%) in RPBE. In rev-vdW-DF2, all of them were too strong. RPBE's error is mostly that of NH₃ and two alkanes, which it binds too weakly or not at all. In rev-vdW-DF2, 7 differences between them of over 0.2 eV (0.61 on average) were 25% off, and 100% had the right sign. So rev-vdW-DF2 missed our pass mark (0.2 eV and 25%, with differences under 50% off and 85% right in sign). Trends between faces are barely tested. No measured case had a halogen, a precursor or a large ligand, or was on Mo or a compound.", "Against the 7 densest layers seen in vacuum on Ru and Rh, the mean absolute error was 0.10 of a layer (17% of the mean size) in rev-vdW-DF2, 0.14 (23%) in r²SCAN+rVV10, 0.10 (17%) in optB88-vdW and 0.08 (14%) in RPBE. Ours end where one more molecule binds by under 30 kT, partly at assumed temperatures, and Cl's and Br's were 56% and 31% too dense in rev-vdW-DF2, though slow sticking may limit the measured ones. Against 2 measured falls of binding with coverage on Ru, the mean absolute error was 0.18 eV (41% of the mean size) in rev-vdW-DF2, 0.15 (34%) in r²SCAN+rVV10, 0.18 (40%) in optB88-vdW and 0.07 (16%) in RPBE. So rev-vdW-DF2 met our pass mark (20% in the layers, and 0.2 eV and 50% in the falls). No measured case was of a large ligand, or on Mo or a compound.", "For 42 random fragments and faces, a search twice as long from another seed differed by 0.010 eV a copy on average over 216 counts (4% of their mean change with coverage), and 0.24 at worst, where no atom of the slab had moved by over 0.8 Å. Where one had, it was 0.037 eV a copy on average over 69 counts (11% of their mean change with coverage), and 0.23 at worst.", "In 54 random cases with no spin in the narrower cells, VASP's r²SCAN+rVV10 gave the changes in a copy's mean energy with coverage within 0.011 eV of this program's on average (2.4% of their mean size), and 0.05 eV at worst."], "search": "At each count the learned potential PET-MAD began 64 to 80 relaxations, of ordered and random arrangements and of changes to the lowest. Another learned potential also ranked the lowest, with short anneals. DFT relaxed up to 4 of each count, and a lower one may exist.", "reaction": "½ Cl2(g) → Cl*", "how_to_read": "A further copy's energy is the mean for those added since the row before. Structures have z from the clean slab's highest atom. Only the last listed copy vibrates, with everything else still, and it needn't be a typical one.", "clean_face_in_rev-vdW-DF2": {"sides_Å": [[10.13, 0.0], [0.0, 10.13]], "repeats_of_its_smallest_cell": 10, "work_function_eV": 2.87, "highest_atoms_Å": "Hf 6.09 7.09 -2.32; Hf 7.10 4.05 -2.32; Hf 8.11 1.01 -2.32; Hf 3.05 6.08 -2.32; Hf 4.06 3.04 -2.32; Hf 5.07 0.00 -2.32; Hf 0.01 5.06 -2.32; Hf 1.02 2.03 -2.32; Hf 2.03 9.12 -2.32; Hf 9.12 8.10 -2.32; N 7.10 9.12 -2.30; N 8.11 6.08 -2.30; N 9.13 3.04 -2.30; N 4.06 8.10 -2.30; N 5.07 5.06 -2.30; N 6.09 2.03 -2.30; N 1.02 7.09 -2.30; N 2.03 4.05 -2.30; N 3.05 1.01 -2.30; N 0.01 0.00 -2.30; Hf 7.10 9.11 -0.14; Hf 8.11 6.08 -0.14; Hf 9.12 3.04 -0.14; Hf 4.06 8.10 -0.14; Hf 5.07 5.06 -0.14; Hf 6.09 2.02 -0.14; Hf 1.02 7.09 -0.14; Hf 2.03 4.05 -0.14; Hf 3.05 1.01 -0.14; Hf 0.01 0.00 -0.14; N 6.09 7.09 0.00; N 7.10 4.05 0.00; N 8.11 1.01 0.00; N 3.05 6.08 0.00; N 4.06 3.04 0.00; N 5.07 0.00 0.00; N 0.01 5.06 0.00; N 1.02 2.02 0.00; N 2.04 9.11 0.00; N 9.13 8.10 0.00"}, "layers": [{"copies": 1, "per_nm²": 1.0, "each_further_copy_eV": {"rev-vdW-DF2": -3.34, "r²SCAN+rVV10": -3.77, "optB88-vdW": -3.47, "RPBE": -3.17, "range": "0.60 eV, 17% of their mean size (0.43 eV without RPBE)", "signs": "agree"}, "in_rev-vdW-DF2": {"copies_by_their_bonds": {"Cl to 1 Hf": 1}, "bonds_to_the_slab_Å": {"Cl–Hf": "2.46"}, "mean_bader_charge_e": -0.73, "work_function_eV": 3.58, "largest_move_of_a_slab_atom_Å": 0.21, "the_last_copy's_wavenumbers_cm-1": "69 70 266", "structure_Å": "Cl 3.05 11.14 2.52"}}, {"copies": 2, "per_nm²": 1.9, "each_further_copy_eV": {"rev-vdW-DF2": -3.25, "r²SCAN+rVV10": -3.65, "optB88-vdW": -3.38, "RPBE": -3.04, "range": "0.61 eV, 18% of their mean size (0.40 eV without RPBE)", "signs": "agree"}, "mean_of_all_copies_eV": {"rev-vdW-DF2": -3.3, "r²SCAN+rVV10": -3.71, "optB88-vdW": -3.42, "RPBE": -3.11}, "in_rev-vdW-DF2": {"copies_by_their_bonds": {"Cl to 1 Hf": 2}, "bonds_to_the_slab_Å": {"Cl–Hf": "2.44"}, "to_the_nearest_other_copy_Å": "7.16", "mean_bader_charge_e": -0.71, "work_function_eV": 4.29, "largest_move_of_a_slab_atom_Å": 0.21, "the_last_copy's_wavenumbers_cm-1": "70 70 277", "structure_Å": "Cl 5.07 5.07 2.51; Cl 10.14 0.00 2.51"}}, {"copies": 4, "per_nm²": 3.9, "each_further_copy_eV": {"rev-vdW-DF2": -3.14, "r²SCAN+rVV10": -3.53, "optB88-vdW": -3.27, "RPBE": -2.86, "range": "0.67 eV, 21% of their mean size (0.39 eV without RPBE)", "signs": "agree"}, "mean_of_all_copies_eV": {"rev-vdW-DF2": -3.22, "r²SCAN+rVV10": -3.62, "optB88-vdW": -3.35, "RPBE": -2.98}, "in_rev-vdW-DF2": {"copies_by_their_bonds": {"Cl to 1 Hf": 4}, "bonds_to_the_slab_Å": {"Cl–Hf": "2.39"}, "to_the_nearest_other_copy_Å": "4.51", "mean_bader_charge_e": -0.64, "work_function_eV": 5.19, "largest_move_of_a_slab_atom_Å": 0.25, "the_last_copy's_wavenumbers_cm-1": "70 71 303", "structure_Å": "Cl 6.10 2.03 2.50; Cl 8.11 6.07 2.50; Cl 10.14 -0.01 2.50; Cl 4.06 8.11 2.50"}}, {"copies": 5, "per_nm²": 4.9, "each_further_copy_eV": {"rev-vdW-DF2": -3.08, "r²SCAN+rVV10": -3.47, "optB88-vdW": -3.22, "RPBE": -2.77, "range": "0.70 eV, 22% of their mean size (0.39 eV without RPBE)", "signs": "agree"}, "mean_of_all_copies_eV": {"rev-vdW-DF2": -3.19, "r²SCAN+rVV10": -3.59, "optB88-vdW": -3.32, "RPBE": -2.94}, "in_rev-vdW-DF2": {"copies_by_their_bonds": {"Cl to 1 Hf": 5}, "bonds_to_the_slab_Å": {"Cl–Hf": "2.38"}, "to_the_nearest_other_copy_Å": "4.53", "mean_bader_charge_e": -0.63, "work_function_eV": 5.54, "largest_move_of_a_slab_atom_Å": 0.25, "the_last_copy's_wavenumbers_cm-1": "69 70 311", "structure_Å": "Cl 6.09 2.03 2.49; Cl 8.11 6.08 2.49; Cl 2.04 4.05 2.49; Cl 0.01 10.13 2.49; Cl 4.06 8.10 2.49"}}, {"copies": 7, "per_nm²": 6.8, "each_further_copy_eV": {"rev-vdW-DF2": -2.59, "r²SCAN+rVV10": -2.95, "optB88-vdW": -2.71, "RPBE": -2.01, "range": "0.94 eV, 37% of their mean size (0.36 eV without RPBE)", "signs": "agree"}, "mean_of_all_copies_eV": {"rev-vdW-DF2": -3.02, "r²SCAN+rVV10": -3.41, "optB88-vdW": -3.15, "RPBE": -2.67}, "in_rev-vdW-DF2": {"copies_by_their_bonds": {"Cl to 1 Hf": 5, "Cl to 2 Hf": 2}, "bonds_to_the_slab_Å": {"Cl–Hf": "2.34 to 2.65"}, "to_the_nearest_other_copy_Å": "3.47 to 3.66", "mean_bader_charge_e": -0.6, "work_function_eV": 5.68, "largest_move_of_a_slab_atom_Å": 0.42, "the_last_copy_is_bonded": "Cl to 2 Hf", "the_last_copy's_wavenumbers_cm-1": "124 149 263", "structure_Å": "Cl 3.12 0.84 2.43; Cl 8.20 5.90 2.46; Cl 9.75 10.12 2.45; Cl 6.41 2.26 2.44; Cl 1.90 4.12 2.46; Cl 2.42 7.54 2.23; Cl 5.77 8.63 2.24"}}, {"copies": 8, "per_nm²": 7.8, "each_further_copy_eV": {"rev-vdW-DF2": -2.8, "r²SCAN+rVV10": -3.16, "optB88-vdW": -2.94, "RPBE": -2.28, "range": "0.88 eV, 31% of their mean size (0.36 eV without RPBE)", "signs": "agree"}, "mean_of_all_copies_eV": {"rev-vdW-DF2": -2.99, "r²SCAN+rVV10": -3.38, "optB88-vdW": -3.12, "RPBE": -2.63}, "in_rev-vdW-DF2": {"copies_by_their_bonds": {"Cl to 1 Hf": 6, "Cl to 2 Hf": 2}, "bonds_to_the_slab_Å": {"Cl–Hf": "2.34 to 2.64"}, "to_the_nearest_other_copy_Å": "3.52 to 3.62", "mean_bader_charge_e": -0.59, "work_function_eV": 5.81, "largest_move_of_a_slab_atom_Å": 0.45, "the_last_copy_is_bonded": "Cl to 1 Hf", "the_last_copy's_wavenumbers_cm-1": "104 110 327", "structure_Å": "Cl 1.73 0.55 2.24; Cl 7.65 6.06 2.43; Cl 8.42 9.58 2.24; Cl 5.69 2.02 2.43; Cl 2.50 4.07 2.43; Cl 0.94 7.25 2.43; Cl 4.46 8.11 2.43; Cl 9.20 2.88 2.43"}}, {"copies": 9, "per_nm²": 8.8, "each_further_copy_eV": {"rev-vdW-DF2": -2.37, "r²SCAN+rVV10": -2.68, "optB88-vdW": -2.48, "RPBE": -1.72, "range": "0.96 eV, 42% of their mean size (0.31 eV without RPBE)", "signs": "agree"}, "mean_of_all_copies_eV": {"rev-vdW-DF2": -2.92, "r²SCAN+rVV10": -3.3, "optB88-vdW": -3.05, "RPBE": -2.53}, "in_rev-vdW-DF2": {"copies_by_their_bonds": {"Cl to 1 Hf": 6, "Cl to 2 Hf": 3}, "bonds_to_the_slab_Å": {"Cl–Hf": "2.32 to 2.70"}, "to_the_nearest_other_copy_Å": "3.27 to 3.39", "mean_bader_charge_e": -0.57, "work_function_eV": 5.87, "largest_move_of_a_slab_atom_Å": 0.44, "the_last_copy_is_bonded": "Cl to 1 Hf", "the_last_copy's_wavenumbers_cm-1": "90 123 320", "structure_Å": "Cl -0.08 9.94 2.43; Cl 6.31 5.52 2.23; Cl 2.82 7.64 2.23; Cl 6.08 2.14 2.44; Cl 9.63 6.58 2.30; Cl 3.05 0.90 2.44; Cl 9.22 3.22 2.43; Cl 2.40 4.31 2.42; Cl 6.73 8.86 2.42"}}, {"copies": 10, "per_nm²": 9.7, "each_further_copy_eV": {"rev-vdW-DF2": -1.17, "r²SCAN+rVV10": -1.34, "optB88-vdW": -1.3, "RPBE": -0.59, "range": "0.75 eV, 68% of their mean size (0.17 eV without RPBE)", "signs": "agree"}, "mean_of_all_copies_eV": {"rev-vdW-DF2": -2.75, "r²SCAN+rVV10": -3.1, "optB88-vdW": -2.88, "RPBE": -2.33}, "in_rev-vdW-DF2": {"copies_by_their_bonds": {"Cl to 1 Hf": 10}, "bonds_to_the_slab_Å": {"Cl–Hf": "2.30"}, "to_the_nearest_other_copy_Å": "3.20", "mean_bader_charge_e": -0.53, "work_function_eV": 6.18, "largest_move_of_a_slab_atom_Å": 0.3, "the_last_copy's_wavenumbers_cm-1": "147 147 339", "structure_Å": "Cl 4.06 8.10 2.46; Cl 9.13 3.04 2.46; Cl 1.02 7.09 2.46; Cl 5.08 5.07 2.46; Cl 7.10 9.12 2.46; Cl 8.11 6.08 2.46; Cl 3.05 1.01 2.46; Cl 2.04 4.05 2.46; Cl 10.14 0.00 2.46; Cl 6.09 2.03 2.46"}}, {"copies": 11, "per_nm²": 10.7, "each_further_copy_eV": {"rev-vdW-DF2": -0.09, "r²SCAN+rVV10": -0.34, "optB88-vdW": -0.08, "RPBE": 0.79, "range": "1.13 eV, 348% of their mean size (0.26 eV without RPBE)", "signs": "differ, but only by RPBE's"}, "mean_of_all_copies_eV": {"rev-vdW-DF2": -2.5, "r²SCAN+rVV10": -2.85, "optB88-vdW": -2.62, "RPBE": -2.05}, "in_rev-vdW-DF2": {"copies_by_their_bonds": {"Cl to 2 Hf": 6, "Cl to 1 Hf": 5}, "bonds_to_the_slab_Å": {"Cl–Hf": "2.32 to 2.63"}, "to_the_nearest_other_copy_Å": "2.79 to 3.22", "mean_bader_charge_e": -0.55, "work_function_eV": 5.88, "largest_move_of_a_slab_atom_Å": 0.8, "the_last_copy_is_bonded": "Cl to 2 Hf", "the_last_copy's_wavenumbers_cm-1": "202 246 288", "structure_Å": "Cl 10.05 0.02 2.41; Cl 3.10 1.22 2.41; Cl 5.65 5.99 2.72; Cl 8.40 4.68 2.27; Cl 0.58 3.12 2.24; Cl 3.10 4.58 2.36; Cl 0.85 6.91 2.41; Cl 5.73 3.09 2.34; Cl 6.59 0.33 2.26; Cl 3.83 8.36 2.40; Cl 7.88 7.76 2.25"}}, {"copies": 13, "per_nm²": 12.7, "mean_of_all_copies_eV": {"rev-vdW-DF2": -2.02, "r²SCAN+rVV10": -2.33, "optB88-vdW": -2.12, "RPBE": -1.5}, "in_rev-vdW-DF2": {"copies_by_their_bonds": {"Cl to 2 Hf": 12, "Cl to 1 Hf": 1}, "bonds_to_the_slab_Å": {"Cl–Hf": "2.33 to 2.67"}, "to_the_nearest_other_copy_Å": "2.69 to 3.22", "mean_bader_charge_e": -0.54, "work_function_eV": 5.65, "largest_move_of_a_slab_atom_Å": 0.91, "the_last_copy_is_bonded": "Cl to 2 Hf", "the_last_copy's_wavenumbers_cm-1": "251 263 307", "structure_Å": "Cl 9.29 1.01 2.49; Cl 1.95 0.40 2.23; Cl 6.17 5.68 2.23; Cl 8.96 5.07 2.49; Cl 1.03 3.21 2.49; Cl 3.81 4.40 2.26; Cl 1.64 5.99 2.23; Cl 4.31 1.68 2.26; Cl 6.48 0.08 2.23; Cl 4.06 8.10 2.40; Cl 7.76 7.85 2.26; Cl 7.09 2.87 2.49; Cl 0.36 8.35 2.26"}}], "denser_layers": "The search stopped once further copies bound over 3.5 eV more weakly than a lone one on PET-MAD. Beyond 11 in the cell further copies bind over 3.5 eV more weakly than a lone one in rev-vdW-DF2, so those rows are forced packings. A real layer may saturate well before that, or take up more by rebuilding the face further.", "lower_structures": ["In rev-vdW-DF2, with 13 in the cell, a start in which a copy rose out of contact with the slab ended 0.59 eV a cell lower, so that layer is at best metastable."], "whether_the_methods_agree_on_further_copies": {"margin_eV": 0.05, "on_each_member's_sign": {"agree": 8, "disagree": 1}, "on_each_pair's_order": {"agree": 36, "disagree": 0}}, "doubts": ["Some of these results are doubtful; see the notes after them."], "notes_on_the_results": {"doubts": ["With 13 in the cell, atoms of the slab move by up to 0.9 Å, which the listed structures don't show. So those energies include a lifting of atoms or a rebuilding of the face, which wasn't searched for itself. They can lie several eV a cell above the lowest, so no further copy's energy is listed between such a row and the next."]}, "run_times": ["a search for a fragment's layers with the learned potential PET-MAD (93 atoms): 1,972 s on 16 vCPUs (Intel Xeon).", "anneals by molecular dynamics, and relaxations with a learned potential, and not DFT, 10 runs (81 to 93 atoms): 28 to 133 s each on one shared H100.", "relaxations with a learned potential, and not DFT, 10 runs (81 to 93 atoms): 1 to 2 s each on one shared H100.", "rev-vdW-DF2 relaxation of a slab in our DFT code, 38 runs (80 to 93 atoms): 41 to 328 s each on 16 vCPUs (AMD EPYC, Intel Xeon).", "rev-vdW-DF2 single point on a slab in our DFT code, with a search for lower electronic states, 12 runs (80 to 93 atoms): 29 to 1,110 s each on 16 vCPUs (AMD EPYC, Intel Xeon).", "r²SCAN+rVV10 single point on a slab in our DFT code, with a search for lower electronic states, 11 runs (80 to 93 atoms): 147 to 562 s each on 16 vCPUs (AMD EPYC, Intel Xeon).", "optB88-vdW single point on a slab in our DFT code, with a search for lower electronic states, 11 runs (80 to 93 atoms): 60 to 241 s each on 16 vCPUs (AMD EPYC, Intel Xeon).", "RPBE single point on a slab in our DFT code, with a search for lower electronic states, 11 runs (80 to 93 atoms): 43 to 188 s each on 16 vCPUs (AMD EPYC, Intel Xeon).", "rev-vdW-DF2 force constants of an adsorbate by finite differences in our DFT code, 10 runs (81 to 93 atoms): 114 to 386 s each on 16 vCPUs (AMD EPYC, Intel Xeon)."]}